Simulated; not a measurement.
{"formula": "K2Pd3Se4", "space_group": "Fddd", "property": "lattice thermal conductivity", "of": {"temperature_K": 600}, "method": {"name": "the phonons' Boltzmann equation with three-phonon, four-phonon and isotope scattering, and wave-like tunnelling between branches, on forces from r²SCAN+rVV10", "program": "The DFT code, phono3py 4.13 and FourPhonon 1.3, with our own scripts for the force constants", "known_error": "In our tests near 300 K, some in PBEsol, crystals that were too anharmonic for this method or had imaginary modes came out at 0.3 to 4 times the measured value."}, "notes": ["The crystal is taken as perfectly ordered, and any mixing of its elements on one kind of site, as in a solid solution, would usually lower the conductivity, and greatly if their masses differ widely.", "An element's sites are numbered in the order in which the structure lists them.", "Wavevectors q are in the reciprocal axes of the conventional cell."], "caution": "Some of these results are doubtful; see the notes after them.", "values": {"conductivity_W_per_m_K": null}, "structure": {"origin_choice": 2, "cell": {"a": 6.32, "b": 10.888, "c": 25.973}, "sites": [["K", "16g", 0.125, 0.125, 0.5513], ["Pd", "8a", 0.125, 0.125, 0.125], ["Pd", "16g", 0.125, 0.125, 0.3741], ["Se", "32h", 0.1189, 0.2922, 0.0609]], "relaxed_in": "r²SCAN+rVV10", "starting_structure": "a calculated one from the Materials Project"}, "ground_state": {"method": "r²SCAN+rVV10", "program": "dft", "energy_above_hull_meV_per_atom": 0, "magnetic_order": "none"}, "notes_on_the_results": {"notes": ["The conductivity isn't settled, since in displacements as large as thermal motion's at 600 K the cubic forces are 32.2% of the harmonic ones, and we trust force constants of the lattice at rest only up to 30%. Its phonons' widths are on average 6.6% of their frequencies. The fitted force constants give no imaginary phonon.", "The solution itself came to 0.59 W/(m K), as a mean over directions. That and the figures below may be far off, and count as no values. In our tests, crystals that were too anharmonic mostly came out at 0.4 to 0.9 times their measured conductivities, but CuI at 4 times. The force constants were fitted to the forces in 78 randomly displaced supercells, with Born charges found by perturbation theory with r²SCAN.", "By direction, the solution came to 0.73 W/(m K) along a, 0.76 along b and 0.28 along c.", "The heat capacity is 1.65 MJ/(m³ K). In displacements as large as classical thermal motion's, the cubic forces are 32% of the harmonic ones. The strongest bonds set that figure, which says little of a loosely held atom. Over all the modes, most of which carry little heat, the phonons' widths are on average 6.6% of their frequencies, and would be 3.4% without four-phonon scattering. Four-phonon collisions make 26% of the scattering of those that carry the heat.", "Half of the heat is carried by phonons below 39 cm⁻¹, and nine tenths below 98, in a spectrum that reaches 256 and whose widest gap runs from 127 to 143. Half is carried by free paths of over 5.0 nm, in modes that hold 1.9% of the heat capacity. Half is carried by phonons that are faster than 1.4 km/s, and half by those that live longer than 3.2 ps. These medians follow whichever modes still carry the heat, so more scattering can raise them. Those figures are of the mean over directions. In the worst one, half of the heat is carried by modes that hold 0.14% of the heat capacity, and the carriers' velocities have a median component that way of 1.1 km/s, and their lifetimes a median of 8.1 ps. In the best, those are 1.5%, 1.2 km/s and 2.8 ps.", "By frequency, in steps of 20 cm⁻¹ from zero, the shares of the heat are 21, 30, 25, 11, 4, 3, 0 and 1%, with 5% above 160. By branch, counted from the lowest at each wavevector, the first 6 carry 11, 14, 12, 11, 19 and 12%, and the other 48 together 20%.", "These are the 8 modes with the largest shares of the heat on this mesh of 420 wavevectors, each with its number of equivalent wavevectors, its frequency, speed and lifetime, and their joint share: branch 4 at q = (1/7, 1/5, 0), ×4, 29 cm⁻¹, 2.8 km/s, 6.7 ps, 1.8%; branch 3 at q = (0, 1/5, 1/3), ×4, 20 cm⁻¹, 2.6 km/s, 8.2 ps, 1.8%; branch 4 at q = (1/7, 1/5, 1/3), ×8, 30 cm⁻¹, 2.2 km/s, 5.2 ps, 1.6%; branch 3 at q = (0, 1/5, 0), ×2, 18 cm⁻¹, 3.0 km/s, 9.3 ps, 1.6%; branch 1 at q = (0, 0, 1/3), ×2, 5 cm⁻¹, 1.2 km/s, 97 ps, 1.5%; branch 2 at q = (0, 1/5, 1/3), ×4, 11 cm⁻¹, 1.6 km/s, 17 ps, 1.4%; branch 3 at q = (1/7, 0, 0), ×2, 23 cm⁻¹, 3.0 km/s, 6.1 ps, 1.3%; branch 3 at q = (0, 0, 1/3), ×2, 11 cm⁻¹, 2.5 km/s, 18 ps, 1.3%. The modes nearest Γ also stand for the longer waves that the mesh misses, so their shares, and those of the lowest frequencies, depend on the mesh. The four-phonon rates are sampled at random, so the lifetime and share of a mode that is scattered mostly that way can be far off.", "It would be 32% higher without four-phonon scattering, the same with one isotope of each element, and the same by relaxation times. Tunnelling between modes gives 26% of it, or 0.15 W/(m K), which is left out of the shares of the heat above. Our own correction for the longest sound waves, which phono3py's mesh samples poorly, gives 6% of the conductivity. In grains of 100 nm, whose walls scatter every phonon, it is 0.55 W/(m K), or 93% as much. That includes 0.15 W/(m K) of tunnelling, which was calculated again with the walls' scattering added to the modes' widths. Of the heat in those grains, tunnelling aside, half is carried below 42 cm⁻¹ and nine tenths below 102, and the lowest three branches carry 35%. With tunnelling, the conductivity within such a grain is 0.69 W/(m K) along a, 0.71 along b and 0.25 along c. Tunnelling isn't calculated again for the mean values without four-phonon scattering and with one isotope of each element, but is held at 0.15 W/(m K).", "By the fitted force constants, the lowest optical mode at Γ is 22 cm⁻¹, moving the atoms mostly along b, with 49% of its kinetic energy on Pd (32% on Pd2 and 16% on Pd1) and 46% on Se; and the lowest mode of the waves that double the cell, at the zone-boundary point q = (0, 0, 1), is 14 cm⁻¹, with 46% of its kinetic energy on Pd (31% on Pd2 and 15% on Pd1) and 45% on Se. Under 40 cm⁻¹ the fit can be off by tens of cm⁻¹, and can hide a weak instability. A mode can be low because its atoms are heavy, so these shares needn't show which atom is held most loosely.", "At 600 K its phonons are strongly damped. Heat then also shifts their frequencies, which is left out, and can change the value by a third or more.", "A separate calculation of its harmonic spectrum, by frozen waves, found no imaginary mode at its own wavevectors.", "The remaining notes are on the crystal's structure and ground state.", "An estimate puts this formula's other structure higher. It rests on a stored DFT result in the DFT code's r²SCAN, shifted by a fit to the scale of the DFT code's r²SCAN+rVV10. Only the shift depends on a structure that a learned potential relaxed.", "At its size, the gap in r²SCAN+rVV10 is typically 20 to 40% too narrow, by our tests, and can be under half the real one."]}, "run_times": {"this_property": ["Drawing of randomly displaced supercells: 1 s on 4 vCPUs (AMD EPYC).", "r²SCAN+rVV10 single point, 49 runs: from 30 s (54 atoms, 6 k-points) to 7.8 min (72 atoms, 6 k-points) on 4 vCPUs, summing to 1.8 h.", "r²SCAN+rVV10 single point, 11 runs: from 4 s (72 atoms, 6 k-points) to 5 s (90 atoms, 12 k-points) on one H100 GPU, summing to 44 s.", "r²SCAN+rVV10 single point, 22 runs: from 13 s (54 atoms, 2×2×2 k-mesh) to 66 s (72 atoms, 2×2×2 k-mesh) on 16 vCPUs, summing to 13 min.", "r²SCAN DFPT permittivity and Born charges with their ground state (18 atoms, 75 k-points, further k-points of its own for the field's response): 55 s on 16 vCPUs (Intel Xeon).", "phono3py and FourPhonon, phonon Boltzmann transport with three-phonon scattering and randomly sampled four-phonon processes, after a fit of force constants to given forces (18 atoms, 420 three-phonon q-points): 4.7 min on 16 vCPUs (AMD EPYC).", "Together these used 12 vCPU-hours and 44 s of an H100."]}}